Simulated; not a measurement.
{"series": "Binding of C₃H₂O₄²⁻, to give Ce(IV) with n × malonate, at a net charge of +4 − 2n", "what_changes": "the number of ligands, n", "about": "These values are gathered from the members' own records, and the series may have further members that aren't given here. A pair of members is compared in the methods that have both. The methods disagree on it if two put it in opposite orders, each by more than any stated margin, and it's otherwise too close to tell if one is within that margin. Signs are counted likewise. A percentage is null where the mean size is within the margin. Agreement between methods doesn't show that they're right.", "quantities": [{"quantity": "log₁₀ K of binding, with 12 outer waters", "methods_and_checks": ["Single points in def2-TZVPD and SMD water, with any CCSD(T) in a local approximation (DLPNO) and near its basis limit, on B3LYP-D4's structures and vibrations of the lowest forms that a learned potential proposed, at 25 °C. Any CCSD(T) has ωB97M-V's outer waters. All methods share their arrangements, which scatter by about 6 kJ/mol a solute, so small differences between members may be chance. Against 553 binding constants that were measured, or follow from measured constants, ωB97M-V's values with 12 outer waters were 2.5 powers of ten off on average (50% of their mean size), with a mean error of +1.8. The other methods' average misses were: PBE0-D3(BJ) 3.3, r²SCAN-D4 2.9, CCSD(T) 2.5 (on 131). Between like-charged cases that differ only in the ion or the ligand, the 2741 changes were off by 67% of their measured mean size, and 92% of the 1754 of a power of ten or more had the right sign. Within one oxidation state, the 2708 changes were off by 67% of their measured mean size, and 92% of the 1736 of a power of ten or more had the right sign. The check of ωB97M-V, whose marks were 2 powers of ten, 50% and 85%, was missed."], "members": [{"member": "n = 1", "note": "[Ce(H₂O)₉]⁴⁺ + C₃H₂O₄²⁻ ⇌ [Ce(C₃H₃O₄)(OH)(H₂O)₆]²⁺ + 2 H₂O.", "ωB97M-V": 9.4, "PBE0-D3(BJ)": 13.4, "r²SCAN-D4": 10.4}, {"member": "n = 2", "note": "[Ce(C₃H₃O₄)(OH)(H₂O)₆]²⁺ + C₃H₂O₄²⁻ ⇌ [Ce(C₃H₂O₄)₂(H₂O)₄] + 3 H₂O.", "ωB97M-V": 10.0, "PBE0-D3(BJ)": 12.5, "r²SCAN-D4": 12.8}], "agreement": {"margin": 0.5, "all methods": {"on_each_member's_sign": {"agree": 2, "disagree": 0}, "on_each_pair's_order": {"agree": 0, "disagree": 1}}, "PBE0-D3(BJ) against ωB97M-V": {"on_each_member's_sign": {"agree": 2, "disagree": 0}, "on_each_pair's_order": {"agree": 0, "disagree": 1}, "mean_difference": 3.25, "mean_absolute_difference_as_percent_of_the_mean_size": 33.5, "mean_absolute_difference_in_changes_between_members_as_percent_of_their_mean_size": 250.0}, "r²SCAN-D4 against ωB97M-V": {"on_each_member's_sign": {"agree": 2, "disagree": 0}, "on_each_pair's_order": {"agree": 1, "disagree": 0}, "mean_difference": 1.9, "mean_absolute_difference_as_percent_of_the_mean_size": 19.6, "mean_absolute_difference_in_changes_between_members_as_percent_of_their_mean_size": 300.0}}}, {"quantity": "log₁₀ K of binding, with no outer waters", "methods_and_checks": ["Single points in def2-TZVPD and SMD water, with any CCSD(T) in a local approximation (DLPNO) and near its basis limit, on B3LYP-D4's structures and vibrations of the lowest forms that a learned potential proposed, at 25 °C. Each species' form was chosen by ωB97M-V, allowing for outer waters, and so needn't be its lowest without them, or in another method. Against 553 binding constants that were measured, or follow from measured constants, ωB97M-V's values with no outer waters were 9.3 powers of ten off on average (185% of their mean size), with a mean error of +9.3. The other methods' average misses were: PBE0-D3(BJ) 10.0, r²SCAN-D4 10.1, LC-ωPBE-D3(BJ) 10.4, CCSD(T) 9.1 (on 188). Between like-charged cases that differ only in the ion or the ligand, the 2741 changes were off by 121% of their measured mean size, and 93% of the 1754 of a power of ten or more had the right sign. Within one oxidation state, the 2708 changes were off by 120% of their measured mean size, and 93% of the 1736 of a power of ten or more had the right sign. The check of ωB97M-V, whose marks were 2 powers of ten, 50% and 85%, was missed."], "members": [{"member": "n = 1", "note": "[Ce(H₂O)₉]⁴⁺ + C₃H₂O₄²⁻ ⇌ [Ce(C₃H₃O₄)(OH)(H₂O)₆]²⁺ + 2 H₂O.", "ωB97M-V": 27.9, "PBE0-D3(BJ)": 30.2, "r²SCAN-D4": 29.0, "LC-ωPBE-D3(BJ)": 30.3}, {"member": "n = 2", "note": "[Ce(C₃H₃O₄)(OH)(H₂O)₆]²⁺ + C₃H₂O₄²⁻ ⇌ [Ce(C₃H₂O₄)₂(H₂O)₄] + 3 H₂O.", "ωB97M-V": 20.5, "PBE0-D3(BJ)": 21.4, "r²SCAN-D4": 22.2, "LC-ωPBE-D3(BJ)": 20.8}], "agreement": {"margin": 0.5, "all methods": {"on_each_member's_sign": {"agree": 2, "disagree": 0}, "on_each_pair's_order": {"agree": 1, "disagree": 0}}, "PBE0-D3(BJ) against ωB97M-V": {"on_each_member's_sign": {"agree": 2, "disagree": 0}, "on_each_pair's_order": {"agree": 1, "disagree": 0}, "mean_difference": 1.6, "mean_absolute_difference_as_percent_of_the_mean_size": 6.6, "mean_absolute_difference_in_changes_between_members_as_percent_of_their_mean_size": 18.9}, "r²SCAN-D4 against ωB97M-V": {"on_each_member's_sign": {"agree": 2, "disagree": 0}, "on_each_pair's_order": {"agree": 1, "disagree": 0}, "mean_difference": 1.4, "mean_absolute_difference_as_percent_of_the_mean_size": 5.8, "mean_absolute_difference_in_changes_between_members_as_percent_of_their_mean_size": 8.1}, "LC-ωPBE-D3(BJ) against ωB97M-V": {"on_each_member's_sign": {"agree": 2, "disagree": 0}, "on_each_pair's_order": {"agree": 1, "disagree": 0}, "mean_difference": 1.35, "mean_absolute_difference_as_percent_of_the_mean_size": 5.6, "mean_absolute_difference_in_changes_between_members_as_percent_of_their_mean_size": 28.4}}}, {"quantity": "the product's shortest bond from the centre to that ligand, in Å", "methods_and_checks": ["B3LYP-D4 in C-PCM water, with no outer waters. Each species' form was chosen by ωB97M-V, allowing for outer waters, and so needn't be its lowest without them, or in another method."], "members": [{"member": "n = 1", "note": "In [Ce(C₃H₃O₄)(OH)(H₂O)₆]²⁺.", "B3LYP-D4": 2.288}, {"member": "n = 2", "note": "In [Ce(C₃H₂O₄)₂(H₂O)₄].", "B3LYP-D4": 2.255}]}]}